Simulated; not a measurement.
{"formula": "TlC6OF5", "space_group": "P-1", "property": "refractive index and optical absorption", "method": {"name": "r²SCAN+rVV10 by independent particles, moved to HSE06's gap, without excitons, local fields, phonons or spin–orbit coupling", "program": "dft", "known_error": "In our tests on 54 crystals with direct gaps over 1.2 eV, it missed the refractive index measured below the gap by 3% on average, while Abbe numbers were about a quarter too high, and absorption near the edge was often only half the measured."}, "notes": ["Local fields would lower the index and the absorption most for light polarised perpendicular to its chains. If p, d or f levels of Tl form a band edge, spin–orbit coupling mixes them, which can brighten a weak or forbidden transition, though not one that parity forbids, and can shrink the spread between polarisations.", "The onsets share the error of HSE06's gap. In our tests on 150 semiconductors to which it gave 1 to 4 eV, HSE06 missed the measured gap by 0.3 eV on average, and was up to about 1 eV too narrow in ionic ones.", "In our tests on five halides of Tl or Pb, HSE06's gap with the coupling was 0.4 to 1.0 eV narrower than the measured one.", "Coordinates of k are in the reciprocal axes of the conventional cell.", "The remaining notes are on the crystal's structure and ground state.", "The gap in r²SCAN+rVV10 is typically 20 to 30% too narrow, by our tests."], "caution": "Some of these results are doubtful; see the notes after them.", "structure": {"cell": {"a": 4.161, "b": 8.913, "c": 9.683, "alpha": 109.17, "beta": 102.21, "gamma": 88.6}, "sites": [["Tl", "2i", 0.1975, 0.344, 0.3215], ["C", "2i", 0.0097, 0.8825, 0.3057], ["C", "2i", 0.0241, 0.2258, 0.6232], ["C", "2i", 0.2023, 0.1278, 0.8288], ["C", "2i", 0.2679, 0.3501, 0.6801], ["C", "2i", 0.4462, 0.2485, 0.8895], ["C", "2i", 0.4768, 0.3555, 0.8164], ["O", "2i", 0.2927, 0.454, 0.6127], ["F", "2i", 0.1715, 0.0232, 0.8979], ["F", "2i", 0.1918, 0.7869, 0.5063], ["F", "2i", 0.252, 0.9959, 0.3648], ["F", "2i", 0.2789, 0.5309, 0.1214], ["F", "2i", 0.3446, 0.7394, 0.9811]], "relaxed_in": "r²SCAN+rVV10", "starting_structure": "a measured one from the Crystallography Open Database"}, "values": {"refractive_index_at_long_wavelengths": 1.79, "electronic_permittivity": 3.22, "refractive_index_at_589_nm": 1.84, "refractive_index_at_589_nm_by_polarisation": {"at 46° from a": 1.6, "at 47° from a": 1.92, "at 30° from b": 1.99}, "birefringence_at_long_wavelengths": 0.356, "birefringence_at_589_nm": 0.393, "abbe_number": 23, "onset_of_direct_absorption_at_1_per_μm_eV": 4.29, "onset_above_band_gap_eV": 0.68, "onset_of_direct_absorption_at_10_per_μm_eV": 4.84, "direct_absorption_at_589_nm_per_μm": 0, "efficiency_of_an_ideal_solar_cell_0.5_μm_thick_by_direct_absorption_percent": 0.0}, "ground_state": {"method": "r²SCAN+rVV10", "program": "dft", "energy_above_hull_meV_per_atom": 357, "magnetic_order": "none"}, "notes_on_the_results": {"notes": ["Every transition is moved up by 0.89 eV, which makes the least direct gap 3.76 eV, as in HSE06. The band gap in HSE06 is 3.62 eV, and without phonons nothing is absorbed between the two.", "The transition across r²SCAN+rVV10's least direct gap, at the zone-boundary point k = (0, 0.5, −0.5), is forbidden or nearly so: its Kane energy 2|p|²/m is under 0.01 eV. The first transition at that point whose mean Kane energy is 1 eV or more lies 1.50 eV higher.", "Direct absorption that is under 1 per μm, but can still matter in a thick piece, begins at the least direct gap of 3.76 eV.", "Some polarisation reaches 1 per μm at 4.28 eV, and at 4.58 eV all of them do, a spread of 0.30 eV. The first polarisation lies at 27° from a and the last at 41° from b, 86° apart.", "Up to 11 eV, the mean ε₂, smoothed, has peaks of 5.1 at 5.8 eV, 5.3 at 6.2 eV, 1.8 at 7.6 eV and 1.7 at 9.1 eV.", "Spin–orbit coupling, which is left out, narrows the least direct gap by 0.08 eV, and may move the onsets by as much.", "The remaining notes are on the crystal's structure and ground state.", "Its volume ends 5% smaller than in the measured structure from which it began. The calculation leaves out thermal and zero-point expansion."]}, "run_times": {"this_property": ["HSE06 single point with band energies (26 atoms, 48 k-points, bands at 4 k-points): 29 s on 32 vCPUs (AMD EPYC).", "r²SCAN+rVV10 single point with independent-particle optics, 2 runs (26 atoms, 60 k-points): 19 s (1 k-point for the optics, 40 empty bands) and 6.8 min (74 empty bands) on 16 vCPUs (AMD EPYC).", "Together these used 2.2 vCPU-hours."]}}